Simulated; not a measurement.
{"compound": "Nb2(OiPr)8(OMe)2", "formula": "C26H62Nb2O10", "g_per_mol": 720.6, "ligands_with_charges_guessed_from_their_bond_lengths": {"OiPr": "CC(C)[O-], bound by 1 O in the start", "OMe": "C[O-], bound by 1 O to 2 metal atoms in the start"}, "crystal": "This packing is hypothetical. The start is the measured structure of Ta2(OiPr)8(OMe)2 (at 295 K, Johansson et al., 2000, doi:10.1039/a907720k; COD 7008979), with its Ta replaced by Nb. A real crystal of the compound, if there is one, may pack or join in another way, which would probably make it less volatile. As it's used here, it's in P-1 and is made of molecules, with 1 C26H62Nb2O10 in a primitive cell.", "method": "Plane-wave PAW DFT in VASP 6.6.1, at 520 eV, without spin–orbit coupling. rev-vdW-DF2 relaxed the crystal, with its cell and in its starting symmetry unless a mode at Γ proved clearly unstable, and the free molecule. r²SCAN-D4, r²SCAN+rVV10 and, in all but the dearest crystals, PBE0-D4 are single points on those structures. The compound is taken to stay this crystal and to evaporate whole: melting, other crystal forms, the loss of a ligand and decomposition weren't calculated, so a value doesn't show that it can be sublimed. Each molecule is in a cube that keeps it over 9 Å from its images, with a dipole correction. The crystal's k-mesh is 2×2×2 for its energies, in a primitive cell of 9.0×9.5×11.9 Å. PBE0's exact exchange is cut off at 7 Å in both phases. No other size of molecule was tried in the vapour. Every method shares rev-vdW-DF2's harmonic vibrations. The crystal has no thermal expansion or disorder, which overstates the entropy of sublimation and the pressure. The gas is ideal, with one conformer and any mirror image. Above its melting point the real pressure is the liquid's, which is lower. The vibrations come from finite differences, of 0.007 Å in the gas and 0.007 Å in the crystal, in a cell of 200 atoms at one k-point, with Phonopy and no dipole–dipole correction. Imaginary modes count as real, and none as under 8 cm⁻¹. By our own approximation, each group that can turn has a weak further spring, so that its entropy tends to a free rotor's and doesn't grow without limit.", "known_errors": ["In a check against measurements, rev-vdW-DF2 met our marks for enthalpies and temperatures, but missed our mark for changes between like compounds. They're mostly halides, carbonyls, cyclopentadienyls and β-diketonates, with no amide or alkoxide. Some vibrations, single points and gases' shapes were redone after its first scores.", "On 69 measured crystals the enthalpy's mean error was 13% in rev-vdW-DF2, 13% in r²SCAN-D4, 19% in r²SCAN+rVV10 and 11% in PBE0-D4, with biases of +8%, +3%, +17% and +3%. Part of that is the measurements', as two of one compound differ by 13% on average, in the 39 that have several. In rev-vdW-DF2 the change between 92 like pairs was off by 14 kJ/mol (81% of its mean size), with the right sign in 40 of the 53 changes of 10 kJ/mol or more.", "On 29, the kelvins at which a measured pressure is reached were off by 8%, 12%, 8% and 12%, in that order of methods, and the pressures by a mean 1.0, 1.6, 1.0 and 1.7 powers of ten. For the 16 metal-organics, hypothetical packings included, log10 of the calculated pressure over the measured one averaged +1.2, +1.9, +0.1 and +2.4, and 9 M(acac)3's entropies of sublimation were 12 to 20% too high, which r²SCAN+rVV10's high enthalpies offset.", "Hypothetical packings were off by 24% in 25 enthalpies and 15% in 6 temperatures, in rev-vdW-DF2. The worst temperature, ZrBr4's, was off by -44%.", "A second DFT program, our DFT code, repeated 44 early crystals' static energies on the same structures. It differed by a mean 1.5% in r²SCAN+rVV10, but was always lower in rev-vdW-DF2: by 4 to 7% for compounds with carbon, and by up to 18% for halides.", "In small crystals, 680 eV (six tested) or finer grids (five) moved the static energies by 0.6% at most. Another 3 Å on the least vacuum and the mesh's least repeat (eleven) moved them by up to 0.3%, or 2% in SbI3. A larger cell for the vibrations moved six crystals' entropies by up to 1.6%, and their lowest optical modes by up to 7%, but in 39 whose first cell had forces of over 0.04 eV/Å it moved the entropy by up to 6%, and in 17 of those a low mode by 10 to 58%. ", "For a random 30 early molecules of over 35 atoms, a longer search of the gas's shapes, from another seed, gained at most 0.6 kJ/mol (0.3% of the static energy). "], "spin": {"net_unpaired_electrons": "0", "about": "No other spin of the crystal's own molecule was calculated. The monomer's spin was chosen separately."}, "sublimation": [{"change": "Nb2(OiPr)8(OMe)2, crystal → Nb2(OiPr)8(OMe)2, gas", "static_energy_kJ_per_mol": {"rev-vdW-DF2": 152.2, "r²SCAN-D4": 125.9, "r²SCAN+rVV10": 152.4, "PBE0-D4": 120.7, "range": "31.7 kJ/mol, 23% of their mean size"}, "enthalpy_at_298_K_kJ_per_mol": {"rev-vdW-DF2": 149.9, "r²SCAN-D4": 123.6, "r²SCAN+rVV10": 150.1, "PBE0-D4": 118.4, "range": "31.7 kJ/mol, 23% of their mean size"}, "entropy_at_298_K_and_1_bar_J_per_mol_K": 269, "zero_point_change_kJ_per_mol": -1.8}, {"change": "1/2 Nb2(OiPr)8(OMe)2, crystal → NbC13H31O5 (the monomer), gas", "static_energy_kJ_per_mol": {"rev-vdW-DF2": 142.7, "r²SCAN-D4": 131.3, "r²SCAN+rVV10": 151.0, "PBE0-D4": 124.3, "range": "26.7 kJ/mol, 19% of their mean size"}, "enthalpy_at_298_K_kJ_per_mol": {"rev-vdW-DF2": 138.8, "r²SCAN-D4": 127.4, "r²SCAN+rVV10": 147.1, "PBE0-D4": 120.4, "range": "26.7 kJ/mol, 20% of their mean size"}, "entropy_at_298_K_and_1_bar_J_per_mol_K": 294, "zero_point_change_kJ_per_mol": -4.8}], "vapour_pressure_over_the_crystal": {"°C": [25, 75, 125, 175], "log10_Pa": {"r²SCAN-D4": [-1.9, 1.3, 3.6, 5.5], "r²SCAN+rVV10": [-5.4, -1.7, 1.0, 3.1], "PBE0-D4": [-0.7, 2.3, 4.5, 6.3]}, "K_at_which_it_is_133_Pa_(1_Torr)": {"rev-vdW-DF2": 399, "r²SCAN-D4": 364, "r²SCAN+rVV10": 423, "PBE0-D4": 345, "range": "78 K, 20% of their mean size"}, "share_of_the_molecules_there": {"Nb2(OiPr)8(OMe)2": {"rev-vdW-DF2": 0.0018, "r²SCAN-D4": 0.15, "r²SCAN+rVV10": 0.021, "PBE0-D4": 0.092}, "NbC13H31O5 (the monomer)": {"rev-vdW-DF2": 1.0, "r²SCAN-D4": 0.85, "r²SCAN+rVV10": 0.98, "PBE0-D4": 0.91}}}, "parts_of_the_first_static_energy_kJ_per_mol": {"parting_the_rigid_molecules_in_rev-vdW-DF2": 159.8, "their_relaxing_in_the_gas_in_rev-vdW-DF2": -7.6, "the_D4_term_of_r²SCAN-D4": 97.8, "the_D4_term_of_PBE0-D4": 147.5}, "in_rev-vdW-DF2": {"mean_bonds_Å": {"relaxed_crystal": {"Nb–O": 1.999, "Nb to Nb (bridged, and perhaps no bond)": 3.501}, "gas": {"Nb–O": 1.998, "Nb to Nb (bridged, and perhaps no bond)": 3.499}}, "crystal": {"density_g_per_cm3": 1.327, "short_contacts_between_molecules_Å": {"C···H": 2.82, "H···H": 2.26, "C···C": 3.73}, "lowest_optical_modes_at_Γ_cm-1": "31 33 34 42 49 52 53 57 58 63 64 67", "space_group": "P-1", "hall_symbol": "-P 1", "cell_Å_and_degrees": [8.96, 9.483, 11.932, 109.163, 97.151, 104.803], "fractional_sites": "Nb 0.5080 0.0346 0.1544; O 0.6588 0.2376 0.1920; O 0.3878 0.1292 0.2632; O 0.6528 0.9863 0.2578; O 0.3400 0.8399 0.1131; O 0.6083 0.9407 0.0031; C 0.7701 0.9444 0.0201; C 0.8443 0.4960 0.3082; C 0.5999 0.4553 0.1527; C 0.2699 0.3353 0.3257; C 0.3972 0.2413 0.4764; C 0.8012 0.1685 0.4588; C 0.8917 0.9452 0.3360; C 0.0577 0.7194 0.0804; C 0.2602 0.6435 0.1977; C 0.7277 0.3874 0.1875; C 0.4025 0.2722 0.3591; C 0.8094 0.0662 0.3324; C 0.2201 0.7749 0.1662; H 0.7853 0.8618 0.0641; H 0.8029 0.9098 0.9314; H 0.8490 0.0642 0.0788; H 0.7823 0.5175 0.3834; H 0.9036 0.6103 0.3034; H 0.9356 0.4441 0.3297; H 0.5191 0.3727 0.0654; H 0.6540 0.5680 0.1433; H 0.5310 0.4776 0.2233; H 0.2739 0.3547 0.2400; H 0.2802 0.4480 0.3979; H 0.1537 0.2500 0.3143; H 0.4886 0.1888 0.4962; H 0.2804 0.1589 0.4669; H 0.4161 0.3511 0.5544; H 0.7460 0.2579 0.4528; H 0.9212 0.2294 0.5177; H 0.7308 0.0958 0.5013; H 0.8269 0.8659 0.3761; H 0.8958 0.8739 0.2437; H 0.0143 0.0033 0.3910; H 0.9638 0.6697 0.1212; H 0.0519 0.6275 0.9934; H 0.0330 0.8182 0.0615; H 0.3790 0.6891 0.2585; H 0.2598 0.5479 0.1144; H 0.1732 0.5946 0.2439; H 0.7936 0.3678 0.1143; H 0.5191 0.3584 0.3700; H 0.8744 0.1441 0.2903; H 0.2224 0.8705 0.2513"}, "gas": {"Nb2(OiPr)8(OMe)2": {"search": "The learned potential OrbMol-v2 relaxed 72 shaken starts, with any groups turned, and no other isomer tried. DFT relaxed the shape that it has in the crystal's start, and the potential's lowest. The second ended lower, by 0.7 kJ/mol.", "ligand_atoms_at_bonding_distance": "Nb has 6 O (×2)", "dipole_D": 0.0, "symmetry_within_0.3_Å": {"symmetry_number": 1}, "lowest_modes_cm-1": "22 23 23 29 36 40 47 47 50 51 54 54", "structure_Å": "Nb -1.079 0.858 1.077; Nb 1.079 -0.858 -1.077; O 0.037 0.277 2.529; O -0.967 2.675 1.716; O -2.628 0.147 1.966; O -2.127 1.456 -0.408; O -0.037 -0.277 -2.529; O 0.967 -2.675 -1.716; O 2.628 -0.147 -1.966; O 2.127 -1.456 0.408; O -0.672 -1.042 0.159; O 0.672 1.042 -0.159; C -0.972 -2.253 0.855; C 0.972 2.253 -0.855; C 0.799 -0.140 4.779; C 2.361 0.737 2.981; C 0.742 4.242 2.373; C -1.556 4.235 3.434; C -3.079 0.602 4.286; C -4.172 -1.328 3.064; C -4.327 2.350 -0.024; C -2.550 3.665 -1.269; C -0.799 0.140 -4.779; C -2.361 -0.737 -2.981; C -0.742 -4.242 -2.373; C 1.556 -4.235 -3.434; C 3.079 -0.602 -4.286; C 4.172 1.328 -3.064; C 4.327 -2.350 0.024; C 2.550 -3.665 1.269; C 1.153 -0.141 3.293; C -0.440 3.390 2.826; C -2.920 -0.472 3.215; C -3.130 2.285 -0.970; C -1.153 0.141 -3.293; C 0.440 -3.390 -2.826; C 2.920 0.472 -3.215; C 3.130 -2.285 0.970; H -2.065 -2.393 0.888; H -0.505 -3.105 0.340; H -0.587 -2.206 1.889; H 0.505 3.105 -0.340; H 2.065 2.393 -0.888; H 0.587 2.206 -1.889; H 0.565 0.883 5.117; H 1.645 -0.516 5.375; H -0.076 -0.778 4.973; H 2.548 0.746 1.897; H 3.257 0.353 3.495; H 2.185 1.769 3.325; H 1.527 3.615 1.926; H 1.175 4.786 3.228; H 0.412 4.979 1.623; H -1.908 4.980 2.702; H -1.196 4.768 4.328; H -2.408 3.603 3.722; H -2.153 1.187 4.382; H -3.308 0.147 5.263; H -3.902 1.284 4.016; H -5.034 -0.694 2.800; H -4.039 -2.076 2.269; H -4.399 -1.855 4.004; H -4.686 1.337 0.210; H -5.148 2.924 -0.481; H -4.033 2.837 0.920; H -1.705 3.590 -1.970; H -2.189 4.126 -0.336; H -3.317 4.316 -1.716; H -0.565 -0.883 -5.117; H -1.645 0.516 -5.375; H 0.076 0.778 -4.973; H -2.548 -0.746 -1.897; H -3.257 -0.353 -3.495; H -2.185 -1.769 -3.325; H -1.527 -3.615 -1.926; H -1.175 -4.786 -3.228; H -0.412 -4.979 -1.623; H 1.908 -4.980 -2.702; H 1.196 -4.768 -4.328; H 2.408 -3.603 -3.722; H 2.153 -1.187 -4.382; H 3.308 -0.147 -5.263; H 3.902 -1.284 -4.016; H 5.034 0.694 -2.800; H 4.039 2.076 -2.269; H 4.399 1.855 -4.004; H 5.148 -2.924 0.481; H 4.033 -2.837 -0.920; H 4.686 -1.337 -0.210; H 1.705 -3.590 1.970; H 2.189 -4.126 0.336; H 3.317 -4.316 1.716; H 1.386 -1.179 2.983; H -0.089 2.651 3.576; H -2.059 -1.119 3.486; H -3.453 1.814 -1.922; H -1.386 1.179 -2.983; H 0.089 -2.651 -3.576; H 2.059 1.119 -3.486; H 3.453 -1.814 1.922"}, "NbC13H31O5 (the monomer)": {"search": "The learned potential OrbMol-v2 relaxed 88 shaken starts, with its groups turned and its ligands swung about the metal. DFT relaxed the shape that it has in the crystal's start, and the potential's lowest. The second ended lower, by 8.6 kJ/mol.", "net_unpaired_electrons": 0, "ligand_atoms_at_bonding_distance": "Nb has 5 O", "dipole_D": 0.86, "symmetry_within_0.3_Å": {"symmetry_number": 1, "is_chiral": true}, "lowest_modes_cm-1": "11 17 27 31 38 43 49 51 55 63 67 78", "structure_Å": "Nb 0.244 0.282 -0.098; O 2.014 0.913 -0.514; O 0.201 1.326 1.494; O -1.233 1.173 -0.916; O -0.126 -1.320 0.934; O 0.378 -0.980 -1.559; C 2.965 0.664 -1.530; C 0.201 3.371 2.729; C 1.955 1.578 3.120; C -3.189 0.004 -1.693; C -2.499 2.253 -2.643; C -1.967 -1.147 2.494; C -0.251 -3.009 2.623; C -0.344 -2.637 -3.144; C 1.767 -2.942 -1.773; C 0.500 1.875 2.764; C -2.033 0.917 -2.080; C -0.507 -1.542 2.295; C 0.349 -2.377 -1.811; H 3.860 0.185 -1.097; H 2.544 0.002 -2.308; H 3.266 1.619 -1.992; H 0.853 3.866 1.994; H 0.374 3.823 3.718; H -0.845 3.546 2.439; H 2.139 0.493 3.138; H 2.202 1.990 4.111; H 2.622 2.029 2.370; H -2.811 -0.944 -1.279; H -3.815 -0.224 -2.570; H -3.818 0.490 -0.931; H -3.126 2.779 -1.906; H -3.088 2.099 -3.560; H -1.637 2.891 -2.885; H -2.117 -0.085 2.244; H -2.277 -1.308 3.538; H -2.613 -1.754 1.840; H -0.875 -3.653 1.983; H 0.804 -3.263 2.447; H -0.493 -3.221 3.676; H -0.400 -3.718 -3.346; H 0.216 -2.159 -3.964; H -1.366 -2.232 -3.138; H 2.243 -2.712 -0.808; H 2.378 -2.509 -2.581; H 1.749 -4.036 -1.900; H -0.166 1.395 3.510; H -1.393 0.402 -2.822; H 0.130 -0.913 2.946; H -0.236 -2.839 -0.989"}}}, "doubts": ["Some of these results are doubtful; see the notes after them."], "notes_on_the_results": {"doubts": ["Free NbC13H31O5 (the monomer) has 1 mode under 15 cm⁻¹ in size. Unless it's only a group's turning, such a mode swings too far in the harmonic model, and each may overstate the pressure two to four times."]}, "run_times": ["r²SCAN single point on a molecule, to choose its spin, in VASP (100 atoms): 93 s on 32 vCPUs (AMD EPYC).", "rev-vdW-DF2 relaxation of a crystal and its cell in VASP (100 atoms): 3,505 s on 16 vCPUs (AMD EPYC).", "rev-vdW-DF2 force constants of a crystal by finite differences in VASP, 5 runs (200 atoms): 4,278 to 5,919 s each on 16 vCPUs (AMD EPYC, Intel Xeon).", "phonons and free energies from the force constants, in Phonopy (100 atoms): 3 s on 4 vCPUs (AMD EPYC).", "single points on a crystal, up to r²SCAN+rVV10, in VASP (100 atoms): 702 s on 16 vCPUs (AMD EPYC).", "single points on a crystal, up to PBE0, in VASP (100 atoms): 4,391 s on 16 vCPUs (Intel Xeon).", "rev-vdW-DF2 single point on a molecule in its crystal's shape, in VASP (100 atoms): 282 s on 32 vCPUs (AMD EPYC).", "a search of a molecule's shapes, with the learned potential OrbMol-v2, 3 runs (50 to 100 atoms): 319 to 891 s each on 8 vCPUs (Intel Xeon).", "rev-vdW-DF2 relaxation of a molecule in VASP, 2 runs (100 atoms): 2,132 to 3,457 s each on 32 vCPUs (AMD EPYC).", "rev-vdW-DF2 force constants of a molecule by finite differences in VASP, 17 runs (100 atoms): 1,573 to 4,682 s each on 32 vCPUs (AMD EPYC, Intel Xeon).", "single points on a molecule, up to r²SCAN+rVV10, in VASP (100 atoms): 1,182 s on 32 vCPUs (Intel Xeon).", "single points on a molecule, up to PBE0, in VASP (100 atoms): 1,884 s on 32 vCPUs (AMD EPYC).", "r²SCAN single point on a molecule, to choose its spin, in VASP (50 atoms): 94 s on 16 vCPUs (AMD EPYC).", "rev-vdW-DF2 relaxation of a molecule in VASP, 2 runs (50 atoms): 1,926 to 1,937 s each on 16 vCPUs (AMD EPYC, Intel Xeon).", "rev-vdW-DF2 force constants of a molecule by finite differences in VASP, 8 runs (50 atoms): 1,762 to 3,665 s each on 16 vCPUs (AMD EPYC, Intel Xeon).", "single points on a molecule, up to r²SCAN+rVV10, in VASP (50 atoms): 416 s on 16 vCPUs (AMD EPYC).", "single points on a molecule, up to PBE0, in VASP (50 atoms): 400 s on 16 vCPUs (Intel Xeon)."]}